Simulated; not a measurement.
{"formula": "AgCuIn2S4", "space_group": "I-42m", "property": "point defect", "of": {"defect": "In vacancy"}, "method": {"name": "HSE06 supercell at one k-point, with the atoms held where r²SCAN left them after a search in PBEsol, and corrected for its size", "program": "VASP 6.6.1, with our DFT code for the band gap and the permittivities, and pydefect 0.10.1 for the correction"}, "notes": ["Charges from +3 to −3 were calculated, in a supercell of 48 atoms whose images lie 10.6 Å apart. There, at one mean-value k-point, away from Γ, VASP relaxed 26 defect structures with PBEsol, and then, with r²SCAN, the best at each charge that the defect held. A relaxation stops, often at its first step in the second functional, once it is predicted to gain under 4 meV more in the first or 8 meV in the second, and that gain is counted. One that runs out of steps may have up to 50 meV left. The size correction (after Kumagai and Oba) uses a static permittivity of 9.9 to 11.2 by axis, from our DFT code's perturbation theory with r²SCAN. That functional gives this crystal a direct gap of only 0.31 eV, so the permittivity is a rough one, from a coarse k-mesh that avoids the points of high symmetry.", "Each charge's spin was chosen at a k-point that splits degenerate levels, and in PBEsol unless another came close there, so a higher one may be the true one. Only the nearest neighbours are listed, so longer bonds may be left out.", "The remaining notes are on the crystal's structure and ground state.", "r²SCAN puts Cu's and Ag's filled d levels too high, so such a compound's gap is typically 0.6 to 1.1 eV too narrow, and can close."], "caution": "Some of these results are doubtful; see the notes after them.", "values": {"host_band_gap_eV": 1.08, "stable_charges": null, "transition_levels": [{"charges": "+1/0", "above_valence_band_eV": 0.26, "below_conduction_band_eV": 0.82}, {"charges": "0/-1", "above_valence_band_eV": null, "below_conduction_band_eV": null}, {"charges": "-1/-2", "above_valence_band_eV": null, "below_conduction_band_eV": null}]}, "structure": {"cell": {"a": 5.681, "c": 11.296}, "sites": [["Ag", "2a", 0, 0, 0], ["Cu", "2b", 0, 0, 0.5], ["In", "4d", 0, 0.5, 0.25], ["S", "8i", 0.2316, 0.2316, 0.3803]], "relaxed_in": "r²SCAN", "starting_structure": "a calculated one from the Alexandria database"}, "ground_state": {"method": "r²SCAN", "program": "our DFT code", "energy_above_hull_meV_per_atom": 6, "magnetic_order": "none"}, "notes_on_the_results": {"notes": ["VASP then ran HSE06 on seven of the defect's structures and on the perfect cell, with the atoms held. Those are the states that were stable in r²SCAN or might become so, and the hybrid hasn't tested any other charge. The valence-band top is the perfect cell's highest level, moved by r²SCAN's step from its k-point to the true top, and the gap of 1.1 eV is HSE06's by our DFT code.", "The study in r²SCAN has these doubts. A separate search, for the crystal's doping limits, found this defect lower, with a formation energy at the valence-band top of 3.41 eV at a charge of −2. So which charges are stable isn't settled, nor is any level or energy that this undercuts. With the Fermi level at the conduction-band bottom, Cu on In's site and a distant vacancy of Cu together cost 1.6 eV less, so there this vacancy may turn into such a pair. The hybrid ran only on its structures, so a level beside a charge of −1, −2 and −3 isn't settled here either.", "As the Fermi level rises through the gap, the defect's charge seems to go from +1 to 0, then −1, then −2. (+1/0) lies 0.26 eV above the valence-band top and 0.82 eV below the conduction-band bottom. (0/−1) isn't settled, and came out 0.32 eV above the valence-band top and 0.76 eV below the conduction-band bottom. (−1/−2) isn't settled, and came out 0.71 eV above the valence-band top and 0.37 eV below the conduction-band bottom.", "Counting from the valence-band top, the study from r²SCAN's energies, in the same gap, has (+2/+1) at 0.10 eV; (+1/−1) at 0.16 eV; (−1/−3) at 0.91 eV. Not all of that study's levels are settled.", "At a charge of −2, with one unpaired electron and 48% of the atoms' spin on three Cu and two S, its 4 nearest S (at first 2.49 Å away) move about 0.1 Å inwards. At a charge of −1, with two unpaired electrons and 67% of the atoms' spin on four Cu and four S, its 4 nearest S (at first 2.49 Å away) move about 0.1 Å inwards. At a charge of 0, with one unpaired electron and 61% of the atoms' spin on three Cu and two S, its 4 nearest S (at first 2.49 Å away) move about 0.1 Å inwards. At a charge of +1, one S atom nearby moves 3.1 Å, into the empty site, and then has 2 S at 2.18 to 2.21 Å.", "At a charge of 0 and −1 at least one starting structure didn't settle, or rearranged the whole cell, and is left out. At a charge of −1 or above, the vacancy's holes can bond the anions around it in many ways. So further starting structures brought those anions together, or moved one towards the empty site. The most promising new structures, if any, were also relaxed in r²SCAN, and count where it finds them clearly lower. A still lower one isn't ruled out."], "on_the_method": {"known_error": "This sort of defect wasn't checked systematically, but donors' levels deeper than 0.1 eV were 0.3 eV from measured ones on average, and anion vacancies' 0.5 eV."}}, "run_times": {"this_property": ["Our DFT code, r²SCAN single point (8 atoms, 75 k-points): 7 s on 4 vCPUs (AMD EPYC).", "Our DFT code, HSE06 single point (8 atoms, 75 k-points): 29 s on 16 vCPUs (AMD EPYC).", "Our DFT code, r²SCAN single point with band energies (8 atoms, 5×5×5 k-mesh, bands at 4 k-points): 8 s on 4 vCPUs (AMD EPYC).", "Our DFT code, r²SCAN DFPT permittivity and Born charges with their ground state (8 atoms, 75 k-points): 9.4 min on 4 vCPUs (AMD EPYC).", "Our DFT code, r²SCAN DFPT Γ-point phonons with their ground state (8 atoms, 75 k-points): 7.6 min on 16 vCPUs (AMD EPYC).", "pydefect, finite-size charge corrections, 38 runs: 2 to 3 s each on 4 vCPUs, summing to 81 s.", "Its runs, timed or not, include those on the perfect crystal, and the semilocal search for the defect's structures."]}}